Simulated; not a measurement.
{"formula": "Pu2TcPt3Si4", "space_group": "P-4m2", "property": "electric field gradients and quadrupole couplings", "method": {"name": "r²SCAN", "program": "dft", "known_error": "These runs use the DFT code's usual PAW data, as the ground state did."}, "notes": ["The gradients are for atoms at rest. Vzz is the tensor's principal value of largest size. A coupling is the size of eQVzz/h, for the isotope's tabulated quadrupole moment Q (Stone, IAEA, INDC(NDS)-0833, 2021). A site's number counts its element's sites in the structure's order.", "Spin–orbit coupling is left out, which can move the gradients at and beside Pu and Pt. In our tests it moved some heavy elements' by next to nothing, and Bi's in Bi₂Se₃ by over half.", "The remaining notes are on the crystal's structure and ground state.", "A partly filled 5f shell has several states in r²SCAN, and a calculation can end in one that is up to 0.1 eV per atom above the lowest, with another gap and another ranking of the magnetic orders. In our tests, r²SCAN's volumes for metals with moments on plutonium ran from 6% too small to 10% too large.", "The ground state's moments on plutonium are the spins alone, without the orbital moments that spin–orbit coupling brings. The real moments on plutonium, and their order, may be quite different, and in many such metals they vanish.", "DFT can miss strong correlation in the 5f bands of plutonium, so the real states at the Fermi level may be quite different.", "r²SCAN can give a metal moments that are too large, or that the real one lacks, and can choose the wrong order."], "caution": "Some of these results are doubtful; see the notes after them.", "structure": {"cell": {"a": 4.216, "c": 9.764}, "sites": [["Pu", "2g", 0, 0.5, 0.2523], ["Tc", "1a", 0, 0, 0], ["Pt", "1b", 0.5, 0.5, 0], ["Pt", "2g", 0, 0.5, 0.6226], ["Si", "1c", 0.5, 0.5, 0.5], ["Si", "1d", 0, 0, 0.5], ["Si", "2g", 0, 0.5, 0.8728]], "relaxed_in": "r²SCAN", "starting_structure": "a calculated one from the Alexandria database"}, "values": {"sites": {"Pu": {"Vzz_1e21_V_per_m2": null}, "Tc": {"Vzz_1e21_V_per_m2": 2.52, "asymmetry": 0.0, "isotope": "99Tc", "quadrupole_coupling_size_MHz": 7.85, "highest_NQR_line_MHz": 1.31}, "Pt1": {"Vzz_1e21_V_per_m2": 15.1, "asymmetry": 0.15, "Vzz_axis": "along c"}, "Pt2": {"Vzz_1e21_V_per_m2": 3.16, "asymmetry": 0.75, "Vzz_axis": "at 20° to its shortest bond (to Si)"}, "Si1": {"Vzz_1e21_V_per_m2": -2.83, "asymmetry": 0.14}, "Si2": {"Vzz_1e21_V_per_m2": -2.76, "asymmetry": 0.0}, "Si3": {"Vzz_1e21_V_per_m2": 1.86, "asymmetry": 0.77}}}, "ground_state": {"method": "r²SCAN", "program": "dft", "energy_above_hull_meV_per_atom": 0, "magnetic_order": "antiferromagnetic"}, "notes_on_the_results": {"notes": ["In 10²¹ V/m², Vzz comes out as +23.3 (asymmetry 0.51) at Pu. That isn't given as a value, since the f shell may be partly filled, and this calculation can't be relied on for which of its orbitals are filled.", "By Löwdin's projections in the DFT code, Pt1's d orbitals hold 8.89 electrons, and dxy + dx²−y² − (dxz + dyz)/2 − dz² is −0.10, with z along the axis of Vzz; Pt2's d orbitals hold 8.88 electrons, and dxy + dx²−y² − (dxz + dyz)/2 − dz² is +0.03, with z along the axis of Vzz. These counts move charge from anions to cations, so they compare only between sites with like neighbours, and to about 0.03 electron. A positive imbalance makes Vzz more positive, but uneven p orbitals, which aren't counted, often outweigh it.", "The gradient at Pt1 and Pt2 is what is left of large parts that cancel.", "At Tc, Si1, Si2 and Si3, a coarser mesh of k-points may change the gradient by up to a quarter, or by 0.04 × 10²¹ V/m² where it is small.", "We haven't compared a gradient at Pt1 and Pt2 with measurement, so the known error doesn't cover it.", "The gradients are those of the magnetic state, whose order, uneven filling of the orbitals or slight distortion can give a site a gradient or an asymmetry that the structure's symmetry forbids. Where it makes a site's atoms differ, the largest is given. Vzz runs from +2.14 to +2.52 at Tc and from −2.76 to −2.63 at Si2. An NQR line leaves out the hyperfine field of that order, which would split it.", "The remaining notes are on the crystal's structure and ground state.", "Spin–orbit coupling takes the ground state's density of states at the Fermi level from 0.51 to 0.74 per eV per atom. So large a change may come from a sharp peak, and is then unreliable."]}, "run_times": {"this_property": ["r²SCAN single point with electric field gradients (40 atoms, 150 k-points, spin-polarised): 3.1 min on 16 vCPUs (Intel Xeon).", "r²SCAN single point with electric field gradients on a coarser k-mesh as a check, 3 runs (40 atoms, 5×5×5 k-mesh, spin-polarised): 3.1 to 13 min each on 16 vCPUs (Intel Xeon), summing to 24 min.", "r²SCAN search for the lowest filling of the orbitals with electric field gradients on a coarser k-mesh as a check (40 atoms, 5×5×5 k-mesh, spin-polarised): 21 min on 16 vCPUs (Intel Xeon).", "r²SCAN single point (40 atoms, 144 k-points, spin-polarised): 2.4 min on 16 vCPUs (AMD EPYC).", "Together these used 14 vCPU-hours."]}}